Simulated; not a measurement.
{"formula": "Cu2BeGeS4", "space_group": "I-42m", "property": "Pockels effect", "method": {"name": "r²SCAN perturbation theory for χ⁽²⁾, the Raman tensors, the Born charges and the vibrations at Γ, in a clamped cell at 0 K and at low optical frequency", "program": "The DFT code, with our own scripts for combining those by Veithen, Gonze and Ghosez's formula", "known_error": "In our tests on three crystals whose gaps in r²SCAN are under 1.5 eV, CdSe's r was 0.9 times the measured one, GaAs's 1.4 times, and CuCl's had the wrong sign."}, "notes": ["r is in Voigt's notation, with x, y and z along a, b and c. Symmetry gives the entries that aren't listed, and all change sign in the inverted crystal.", "Each largest value is over all polarisations of the light and directions of the field. The field's sense, which isn't given, is the one that makes r positive, and its parts' signs follow that.", "A field E changes the refractive index n by −n³rE/2.", "Copper's filled 3d levels lie too high in r²SCAN, which often makes the gap far too narrow, so the electrons' response may be several times too large.", "The remaining notes are on the crystal's structure and ground state.", "r²SCAN puts Cu's and Ag's filled d levels too high, so such a compound's gap is typically 0.6 to 1.1 eV too narrow, and can close."], "values": {"largest_r_pm_per_V": 1.59, "largest_n3r_pm_per_V": 35.4, "largest_n3r_over_the_permittivity_along_the_field_pm_per_V": 3.52, "of_the_largest_r": {"light_polarised": "at θ = 52° from z and φ = 45° from x", "field": "at θ = 62° from z and φ = 45° from x", "electrons_part_pm_per_V": 1.34, "ions_part_pm_per_V": 0.25, "clamped_permittivity_along_the_field": 10.0, "vibrations_that_give_most": [{"frequency_cm-1": 249, "part_pm_per_V": 1.38, "kinetic_energy": "65% on S, 17% on Ge and 15% on Cu"}, {"frequency_cm-1": 354, "part_pm_per_V": -0.8, "kinetic_energy": "73% on S and 26% on Ge"}]}, "r_pm_per_V": {"r41": -1.44, "r63": -1.24}, "electrons_parts_pm_per_V": {"r41": -1.13, "r63": -1.27}, "ions_parts_pm_per_V": {"r41": -0.31, "r63": 0.03}, "refractive_indices_for_light_polarised": {"across c": 2.746, "along c": 2.911}}, "structure": {"cell": {"a": 5.072, "c": 10.663}, "sites": [["Cu", "4d", 0, 0.5, 0.25], ["Be", "2a", 0, 0, 0], ["Ge", "2b", 0, 0, 0.5], ["S", "8i", 0.2398, 0.2398, 0.1198]], "relaxed_in": "r²SCAN", "starting_structure": "a calculated one, made by putting other elements into a structure from the Materials Project or the Crystallography Open Database and relaxing it with the learned potential PET-OMat"}, "ground_state": {"method": "r²SCAN", "program": "dft", "energy_above_hull_meV_per_atom": 26, "magnetic_order": "none"}, "notes_on_the_results": {"notes": ["The electrons' response keeps r²SCAN's own gap, which is about 0.8 eV on its k-mesh, though a mesh can miss the band edges. The cell is clamped, as above its acoustic resonances, so the part that a piezoelectric strain adds is left out.", "The product n³r is largest for about the same light and field as r.", "The ratio of n³r to the clamped permittivity along the field is largest for about the same light and field as r."]}, "run_times": {"this_property": ["r²SCAN DFPT Raman tensors and χ⁽²⁾ with their ground state (8 atoms, 5×5×5 k-mesh, 9×9×9 k-mesh for the density and further k-points of its own for the field's response): 3.6 min on 16 vCPUs (AMD EPYC).", "r²SCAN DFPT Γ-point phonons, permittivity and Born charges with their ground state (8 atoms, 288 k-points, further k-points of its own for the field's response): 40 s on 16 vCPUs (AMD EPYC).", "Together these used 68 vCPU-minutes."]}}